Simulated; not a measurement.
{"material": "amorphous Zr₆₅Ti₃₅ oxide", "family": "amorphous high-κ oxides", "design": {"base": "Ti", "second": "Zr", "second_percent": 65, "third": null, "third_percent": 0, "fourth": null, "fourth_percent": 0, "nitrogen": 0}, "nominal_atomic_percent": {"O": 66.67, "Ti": 11.67, "Zr": 21.67}, "method": "One cell of this glass, which learned potentials quenched from the melt and DFT then relaxed. One cell's values scatter about the glass's. Springs kept the hot anions from pairing. So fast a quench leaves more disorder than a real glass has, and the composition may really crystallise or unmix. VASP then calculated the cells in r²SCAN+rVV10 at one k-point, without spin. A cell counts as relaxed if no force is over 0.15 eV/Å. A learned potential proposes how the ions follow a strain or a field, and directions in which it slides are pinned. That can leave one cell's modulus a fifth too high. The moduli are Voigt's averages, an upper bound. Neighbours are counted within 1.32 times the cation's usual distance to its three nearest anions, and their means are over the cations. The mean bond length averages each kind of bond's median. The formation energy is from the elements' crystals and molecules, whose runs had their own cutoff and k-meshes, with no correction. The electrons' responses are plain r²SCAN's. The spectrum is of independent electrons on a finer mesh, with the empty bands raised by HSE06's shift. Tauc's line is fitted where α is 30,000 to 200,000 per cm, and no gap is given where it ends well below the cells' lowest transitions. The index is at 633 nm, from ε∞ in a finite field, with that spectrum's dispersion.", "check_against_measurements": {"summary": "Against measurements on dense films and bulk glasses of oxides and oxynitrides, this method's mean error, and its root-mean-square error in a change, were: density 1% low and 5% (45 cases); Young's modulus 18% low and 21% (29 cases); index 1% high and 3% (34 cases); dielectric constant κ 3% low and 37% (76 cases); Tauc gap 13% low and 23% (31 cases, and 1 with no value). Over amorphous materials of all sorts, they were 1% high and 2% for 50 bond lengths, and 1% high and 13% for 53 coordination numbers. No formation energy or thermal conductivity was compared.", "properties": {"density": {"bar": "met", "least_change_taken_as_resolved": "12%"}, "Young's modulus": {"bar": "missed, with an error in a change of 21% (23% among films), against a bar of 11% and 64% for predicting no change", "least_change_taken_as_resolved": "26%"}, "refractive index": {"bar": "missed, with an error in a change of 4.1% among films, against a bar of 3.5% and 19% for predicting no change", "least_change_taken_as_resolved": "7%"}, "dielectric constant κ": {"bar": "missed, with an error in a change of 37% (45% among films), against a bar of 15% and 90% for predicting no change", "least_change_taken_as_resolved": "57%"}, "Tauc gap": {"bar": "missed, with an error in a change of 23%, against a bar of 9% and 39% for predicting no change", "least_change_taken_as_resolved": "26%"}, "mean bond length": {"bar": "missed, with an error in a change of 2.7% among films, against a bar of 2% and 22% for predicting no change", "least_change_taken_as_resolved": "4%"}, "mean coordination number": {"bar": "missed, with an error in a change of 13% (15% among films), against a bar of 10% and 69% for predicting no change", "least_change_taken_as_resolved": "17%"}}}, "known_limit": "In the comparison with measurements, five of nine films with much La or Zr had a calculated κ of 1.6 to 1.8 times the measured one, though two of LaLuO₃ had a third too little. So a rise in κ that comes from adding either may not be real.", "atoms_in_the_cell": {"O": 68, "Ti": 12, "Zr": 22}, "density_g_per_cm3": 4.845, "youngs_modulus_gpa": 124.354, "mean_coordination": 6.118, "mean_bond_length_angstrom": 2.057, "formation_energy_ev_per_atom": -3.522, "static_dielectric_constant": 25.152, "refractive_index": 2.232, "tauc_gap_ev": 4.567, "bulk_modulus_gpa": 118.366, "shear_modulus_gpa": 46.929, "electronic_dielectric_constant": 4.773, "hse06_gap_between_levels_at_gamma_ev": 4.495, "failures": [], "structure_from_the_learned_potential": {"cubic_cell_side_angstrom": 10.832, "positions_angstrom": {"O": [[9.22, 4.043, 8.097], [3.075, 5.254, 2.263], [3.601, 8.868, 5.86], [0.908, 4.243, 0.493], [4.049, 7.604, 8.932], [4.988, 0.26, 4.965], [6.092, 9.502, 1.35], [4.74, 4.528, 0.399], [1.098, 1.082, 7.04], [1.771, 10.3, 4.87], [8.809, 9.929, 1.872], [5.38, 5.175, 7.632], [5.271, 6.482, 5.429], [6.353, 4.551, 4.261], [9.564, 2.805, 0.439], [4.321, 0.838, 7.907], [10.215, 10.509, 10.658], [7.288, 2.334, 8.851], [6.997, 0.226, 7.274], [2.747, 6.759, 7.001], [8.556, 5.131, 0.635], [8.679, 7.991, 0.176], [2.884, 2.81, 1.84], [1.444, 8.803, 8.128], [0.603, 6.104, 8.32], [9.778, 1.966, 5.776], [6.231, 6.212, 2.422], [4.265, 0.623, 2.402], [9.67, 2.931, 2.925], [4.074, 10.583, 10.45], [1.754, 7.748, 10.72], [9.952, 8.361, 3.855], [9.177, 5.758, 3.491], [2.772, 2.594, 10.222], [0.812, 1.346, 1.233], [2.771, 4.848, 5.133], [4.273, 3.328, 3.904], [6.725, 9.856, 9.692], [10.028, 1.529, 8.788], [1.582, 0.631, 9.614], [9.112, 9.51, 8.694], [3.349, 3.491, 7.167], [1.025, 3.336, 8.418], [0.294, 6.786, 5.771], [10.611, 9.791, 6.407], [10.122, 0.245, 3.745], [0.673, 4.674, 3.545], [7.315, 0.836, 3.387], [4.243, 7.619, 0.967], [4.265, 8.365, 3.352], [2.367, 9.786, 1.981], [2.892, 5.377, 9.612], [0.084, 4.24, 6.161], [8.046, 10.14, 5.336], [6.693, 3.034, 1.843], [1.317, 2.313, 4.319], [7.163, 8.27, 3.588], [8.554, 6.727, 8.572], [0.441, 6.618, 1.95], [6.879, 4.715, 9.644], [6.023, 8.383, 7.365], [5.72, 1.797, 10.779], [6.264, 7.106, 10.309], [8.434, 7.473, 6.001], [6.173, 2.833, 6.301], [8.064, 5.021, 6.101], [7.977, 0.91, 0.53], [1.749, 7.704, 3.915]], "Ti": [[5.71, 7.986, 2.368], [2.499, 3.889, 3.478], [10.319, 2.718, 7.44], [4.553, 7.571, 6.721], [0.237, 0.376, 5.353], [2.008, 7.169, 9.088], [10.65, 3.221, 4.474], [8.641, 9.535, 3.654], [8.567, 9.774, 10.666], [0.048, 6.82, 3.752], [2.846, 4.161, 0.484], [8.006, 6.496, 10.277]], "Zr": [[7.169, 4.012, 7.672], [1.839, 4.902, 7.039], [3.577, 10.142, 3.954], [2.691, 1.821, 8.15], [0.484, 2.407, 10.286], [2.805, 0.74, 0.93], [9.714, 0.997, 1.832], [9.623, 6.026, 7.031], [4.945, 5.705, 9.563], [7.848, 9.116, 7.133], [6.708, 0.973, 5.395], [4.777, 4.393, 5.644], [7.535, 3.073, 10.799], [5.366, 4.369, 2.444], [2.366, 7.728, 1.893], [5.957, 0.785, 8.99], [1.563, 8.414, 6.011], [0.136, 10.397, 8.587], [10.149, 4.678, 1.763], [6.22, 0.76, 1.722], [7.445, 6.272, 4.459], [5.001, 8.845, 10.334]]}}, "structure_relaxed_by_dft": {"cubic_cell_side_angstrom": 10.794, "positions_angstrom": {"O": [[9.187, 4.057, 8.114], [3.041, 5.266, 2.264], [3.593, 8.833, 5.828], [0.904, 4.231, 0.481], [4.021, 7.593, 8.897], [4.995, 0.242, 4.931], [6.075, 9.452, 1.331], [4.704, 4.546, 0.393], [1.084, 1.072, 7.023], [1.761, 10.271, 4.861], [8.789, 9.88, 1.863], [5.348, 5.186, 7.594], [5.252, 6.461, 5.393], [6.315, 4.492, 4.235], [9.535, 2.794, 0.459], [4.323, 0.838, 7.848], [10.202, 10.504, 10.645], [7.277, 2.34, 8.815], [7.026, 0.233, 7.259], [2.721, 6.752, 6.981], [8.531, 5.111, 0.607], [8.682, 7.955, 0.176], [2.923, 2.837, 1.82], [1.448, 8.787, 8.109], [0.57, 6.101, 8.305], [9.718, 1.959, 5.769], [6.206, 6.149, 2.404], [4.264, 0.628, 2.394], [9.631, 2.921, 2.925], [4.079, 10.572, 10.391], [1.743, 7.728, 10.693], [9.928, 8.327, 3.844], [9.135, 5.738, 3.453], [2.78, 2.59, 10.185], [0.834, 1.367, 1.266], [2.743, 4.84, 5.126], [4.218, 3.293, 3.913], [6.72, 9.815, 9.646], [9.98, 1.529, 8.773], [1.592, 0.635, 9.596], [9.102, 9.472, 8.693], [3.343, 3.476, 7.145], [1.019, 3.322, 8.397], [0.291, 6.758, 5.751], [10.555, 9.743, 6.392], [10.085, 0.244, 3.738], [0.65, 4.665, 3.553], [7.319, 0.828, 3.359], [4.237, 7.558, 0.932], [4.258, 8.298, 3.325], [2.382, 9.742, 1.982], [2.866, 5.346, 9.511], [0.074, 4.227, 6.164], [7.996, 10.079, 5.313], [6.671, 3.011, 1.839], [1.301, 2.317, 4.315], [7.149, 8.21, 3.546], [8.48, 6.745, 8.511], [0.45, 6.579, 1.943], [6.841, 4.716, 9.611], [5.996, 8.365, 7.342], [5.704, 1.816, 10.73], [6.257, 7.103, 10.268], [8.392, 7.433, 5.965], [6.14, 2.821, 6.298], [8.04, 4.972, 6.062], [7.952, 0.892, 0.502], [1.742, 7.688, 3.907]], "Ti": [[5.691, 7.92, 2.328], [2.46, 3.889, 3.481], [10.26, 2.724, 7.433], [4.539, 7.536, 6.697], [0.224, 0.37, 5.341], [1.985, 7.159, 9.057], [10.584, 3.212, 4.477], [8.596, 9.474, 3.642], [8.544, 9.748, 10.639], [0.054, 6.788, 3.744], [2.827, 4.159, 0.446], [7.986, 6.487, 10.233]], "Zr": [[7.137, 4.016, 7.646], [1.832, 4.891, 7.051], [3.569, 10.078, 3.94], [2.69, 1.807, 8.115], [0.482, 2.393, 10.258], [2.805, 0.747, 0.927], [9.691, 0.978, 1.825], [9.585, 6.005, 7.008], [4.928, 5.708, 9.527], [7.839, 9.063, 7.128], [6.708, 0.972, 5.37], [4.747, 4.364, 5.629], [7.511, 3.068, 10.755], [5.308, 4.314, 2.436], [2.367, 7.66, 1.889], [5.949, 0.782, 8.942], [1.546, 8.388, 5.995], [0.143, 10.367, 8.573], [10.1, 4.657, 1.752], [6.196, 0.76, 1.708], [7.403, 6.224, 4.425], [4.989, 8.827, 10.287]]}}, "run_times": ["melt and quench on the learned potential PET-MAD-S 1.6 (with VASP's single points, to correct its pressure), 6 runs (99 to 102 atoms): 5,709 to 8,963 s each on 4 vCPUs (AMD EPYC, Intel Xeon).", "r²SCAN+rVV10 relaxation in VASP, 6 runs (99 to 102 atoms): 430 to 715 s each on 16 vCPUs (AMD EPYC, Intel Xeon).", "r²SCAN response to a field in VASP, 4 runs (99 to 102 atoms): 1,549 to 2,979 s each on 16 vCPUs (AMD EPYC).", "r²SCAN+rVV10 force constants in VASP, 4 runs (99 to 102 atoms): 610 to 964 s each on 16 vCPUs (AMD EPYC, Intel Xeon).", "r²SCAN+rVV10 elastic constants in VASP, 6 runs (99 to 102 atoms): 817 to 1,418 s each on 16 vCPUs (AMD EPYC, Intel Xeon).", "HSE06 levels in VASP, 4 runs (99 to 102 atoms): 257 to 445 s each on 16 vCPUs (AMD EPYC, Intel Xeon).", "r²SCAN optical spectrum in VASP, 4 runs (99 to 102 atoms): 790 to 1,382 s each on 16 vCPUs (AMD EPYC)."]}